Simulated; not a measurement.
{"subject": "Diffusion of Cu along the Σ7 (21-30)[0001] symmetric tilt boundary of Ru (hcp)", "series": ["Solutes and the host's own atoms diffusing along the Σ7 (21-30)[0001] symmetric tilt boundary of Ru (hcp), in which the moving element changes", "Diffusion of Cu along grain boundaries of Ru (hcp), in which the boundary changes", "Diffusion of Cu along the Σ7 (21-30)[0001] symmetric tilt boundary of metals, in which the host changes"], "method": "Plane-wave PAW r²SCAN, at a cutoff of 450 eV, with no spin–orbit coupling, zero-point energy, tunnelling or entropy. The periodic cell has 108 sites and one defect, 8.3 Å from its images. Its size is fixed, as are the atoms at its second boundary, 12.2 Å away. The perfect crystal's cell has 96 sites, and meshes that are about as dense. A learned potential proposed the defect's forms and the hops between them, some of several atoms at once, within about 4.5 Å of the boundary. An optimiser of ours then relaxed on r²SCAN's forces the forms that might be lowest, and the forms and saddles of the lowest routes, aiming at 0.03 eV/Å, on 6 k-points and with a Gaussian smearing of 0.25 eV. Those runs had no spin. It passed by those of the host's hops that the potential, corrected by the case's DFT results, put about 0.3 eV or more under their route's top. Hops in which atoms pass from site to site in a ring round the cell were left out. Each relaxed hop was traced from end to end, in steps that move no atom by more than about 1 Å, so a short one may have no points but its ends and its top. No frequencies were calculated. Each energy is a single point on 39 k-points, with a search for lower electronic states, extrapolated from a smearing of 0.15 eV. There the program solves a few k-points and interpolates to the rest, and the search's trials take a coarser mesh. The other methods are such single points on r²SCAN's deciding structures, on 39 k-points, scaled to their own volume of Ru: PBEsol (360 eV, lengths × 0.9954) and RPBE (360 eV, lengths × 1.0116). Lengths, charges and moments are r²SCAN's. A route is a chain of hops that carries Cu on without end, at least partly along the named direction, and its migration barrier is its highest point over that defect's lowest form. A guest and its vacancy or extra atom travel together, within about half the cell's width, so routes on which they part are left out. Each activation energy counts from the lowest state in its own cell, so where the boundary binds the mover it can have a higher one than the crystal and still carry more. An activation energy adds the cost of forming that defect from the lowest state of Cu in the same cell, with the host's atoms taken from or given to the perfect crystal.", "known_errors": "In random cases without a gap, a second search, twice as hard and on another potential, changed the easiest direction's value by 0.03 eV on average (2% of the mean value), and by over 0.1 eV in 4 of 32, and the other direction's by 0.02 eV on average (1% of the mean value), and by over 0.1 eV in 3 of 32. In tests, mostly of metals' grain boundaries, a new search in a cell of about twice the area changed the easiest direction's value by 0.15 eV on average (8% of the mean value), and by over 0.1 eV in 7 of 12, and the other direction's by 0.13 eV on average (6% of the mean value), and by over 0.1 eV in 3 of 11. One ordered boundary or interface at 0 K isn't a real one, which is more disordered and has many routes.", "lab_check": "This sort missed its lab check, of activation energies in metals. Differences between guests in one metal were off by 0.41 eV, or 148% of their measured size. Differences between metals' self-diffusion were off by 0.50 eV, or 54% of their measured size. Most guests' measurements are of the triple product, which includes segregation, and were compared with the route's top over the guest in the perfect crystal. The median of three of our higher-energy boundaries stood for a polycrystal. Each was taken in its easiest direction, though a real polycrystal needs the harder ones too.", "clean_boundary": {"method": "r²SCAN", "crystal": "hcp", "sigma": 7, "disorientation_deg": 21.79, "energy_J_m2": 1.841, "excess_volume_A": 0.29, "work_of_separation_J_m2": 5.22, "roomiest_hole_radius_A": 2.02, "roomiest_hole_radius_in_the_bulk_A": 1.89, "repeat_in_coincidence_cells": 1, "found_by": "A search of 1,330 trials on interatomic potentials, ranked by the learned PET-MAD, varied the grains' slide, the boundary's number of atoms and its repeat, at the crystal's composition. r²SCAN relaxed the lowest candidates, and this is the lowest of those that ended soundly, or the simplest that ties with it."}, "doubts": ["Some of these results are doubtful; see the notes after them."], "in_the_perfect_crystal": [{"defect": "Cu on a site", "searched": {"PET-MAD": {"starts": 5, "forms": 1}, "r²SCAN": {"forms": 1}}, "forms": [{"form": "A", "Cu": {"neighbours_A": {"Ru": [2.65, 2.65, 2.65, 2.65, 2.65, 2.65, 2.71, 2.71, 2.71, 2.71, 2.71, 2.71]}, "next_atom_beyond_those_A": 3.78, "Voronoi_volume_A3": 13.6, "from_the_nearest_Ru_site_A": 0.0, "Bader_charge_e": 0.07}, "over_the_lowest_form_eV": {"r²SCAN": 0.0}}], "lowest_form_over_the_lowest_state_of_Cu_here_eV": {"r²SCAN": 0.0, "PBEsol": 0.0, "RPBE": 0.0}}, {"defect": "Cu in place of Ru, with one Ru vacancy", "searched": {"PET-MAD": {"starts": 40, "forms": 9, "paths": 29}, "r²SCAN": {"forms": 6, "paths": 2, "further_tops_looked_at": 2}}, "forms": [{"form": "A", "Cu": {"neighbours_A": {"Ru": [2.62, 2.62, 2.65, 2.67, 2.67, 2.67, 2.67, 2.7, 2.7, 2.72, 2.72]}, "next_atom_beyond_those_A": 3.76, "Voronoi_volume_A3": 14.6, "from_the_nearest_Ru_site_A": 0.03, "Bader_charge_e": 0.06}, "emptiest_Ru_site_before_it_was_emptied": {"neighbours_A": {"Ru": [2.64, 2.64, 2.64, 2.64, 2.64, 2.64, 2.7, 2.7, 2.7, 2.7, 2.7, 2.7]}, "next_atom_beyond_those_A": 3.78, "Voronoi_volume_A3": 13.5}, "nearest_atom_to_that_site_now_A": 2.61, "Cu_to_that_A": 2.62, "over_the_lowest_form_eV": {"r²SCAN": 0.0}}, {"form": "B", "Cu": {"neighbours_A": {"Ru": [2.64, 2.64, 2.64, 2.64, 2.65, 2.65, 2.69, 2.7, 2.71, 2.72, 2.76]}, "next_atom_beyond_those_A": 3.75, "Voronoi_volume_A3": 14.6, "from_the_nearest_Ru_site_A": 0.02, "Bader_charge_e": 0.05}, "emptiest_Ru_site_before_it_was_emptied": {"neighbours_A": {"Ru": [2.64, 2.64, 2.64, 2.64, 2.64, 2.64, 2.7, 2.7, 2.7, 2.7, 2.7, 2.7]}, "next_atom_beyond_those_A": 3.78, "Voronoi_volume_A3": 13.5}, "nearest_atom_to_that_site_now_A": 2.61, "Cu_to_that_A": 2.69, "over_the_lowest_form_eV": {"r²SCAN": 0.03}}], "lowest_form_over_the_lowest_state_of_Cu_here_eV": {"r²SCAN": 2.62, "PBEsol": 2.83, "RPBE": 2.45}, "main_hops": [{"hop": 1, "between_forms": ["A", "A"], "atoms_that_move_A": [["Cu", 2.59]], "Cu_at_the_top": {"neighbours_A": {"Ru": [2.42, 2.42, 2.42, 2.42]}, "next_atom_beyond_those_A": 2.97, "Voronoi_volume_A3": 17.1, "Bader_charge_e": 0.15}, "top_over_its_two_ends_eV": {"r²SCAN": [1.29, 1.29]}, "top_over_the_lowest_form_eV": {"r²SCAN": 1.29}}, {"hop": 2, "between_forms": ["A", "B"], "atoms_that_move_A": [["Ru", 2.6]], "Ru_at_the_top": {"neighbours_A": {"Ru": [2.42, 2.45, 2.46], "Cu": [2.48]}, "next_atom_beyond_those_A": 2.92, "Voronoi_volume_A3": 17.2, "Bader_charge_e": 0.05}, "top_over_its_two_ends_eV": {"r²SCAN": [2.12, 2.09]}, "top_over_the_lowest_form_eV": {"r²SCAN": 2.12}}], "lowest_route_in_any_direction": {"hops_in_a_repeat": 6, "repeat_A": 4.26, "highest_hop": 2, "migration_barrier_eV": {"r²SCAN": 2.12, "PBEsol": 2.18, "RPBE": 1.98}}}, {"defect": "Cu as an interstitial, or on a site beside an interstitial Ru atom", "not_calculated": "The learned potential put this defect's forms, and any routes that it found, over 1 eV above another's."}], "at_the_boundary": [{"defect": "Cu on a site", "searched": {"PET-MAD": {"starts": 35, "forms": 19}, "r²SCAN": {"forms": 4}}, "forms": [{"form": "A", "Cu": {"height_A": 0.67, "neighbours_A": {"Ru": [2.38, 2.46, 2.54, 2.58, 2.58, 2.58, 2.61, 2.61, 2.73]}, "next_atom_beyond_those_A": 3.21, "Voronoi_volume_A3": 13.6, "from_the_nearest_Ru_site_A": 0.17, "Bader_charge_e": 0.02}, "over_the_lowest_form_eV": {"r²SCAN": 0.0}}, {"form": "B", "Cu": {"height_A": 1.83, "neighbours_A": {"Ru": [2.38, 2.49, 2.57, 2.57, 2.58, 2.61, 2.67, 2.68, 2.83, 2.88, 2.88]}, "next_atom_beyond_those_A": 3.5, "Voronoi_volume_A3": 13.4, "from_the_nearest_Ru_site_A": 0.05, "Bader_charge_e": 0.04}, "over_the_lowest_form_eV": {"r²SCAN": 0.09}}], "lowest_form_over_the_lowest_state_of_Cu_here_eV": {"r²SCAN": 0.0, "PBEsol": 0.0, "RPBE": 0.0}}, {"defect": "Cu in place of Ru, with one Ru vacancy", "searched": {"PET-MAD": {"starts": 292, "forms": 271, "paths": 518}, "r²SCAN": {"forms": 21, "paths": 17, "further_tops_looked_at": 6}}, "forms": [{"form": "A", "Cu": {"height_A": 0.7, "neighbours_A": {"Ru": [2.36, 2.4, 2.49, 2.54, 2.54, 2.57, 2.57, 2.61, 2.71]}, "next_atom_beyond_those_A": 3.22, "Voronoi_volume_A3": 13.1, "from_the_nearest_Ru_site_A": 0.18, "Bader_charge_e": 0.01}, "emptiest_Ru_site_before_it_was_emptied": {"height_A": 0.61, "neighbours_A": {"Ru": [2.38, 2.41, 2.55, 2.62, 2.62, 2.65, 2.65, 2.69, 2.91, 3.07, 3.07]}, "next_atom_beyond_those_A": 3.51, "Voronoi_volume_A3": 14.0}, "nearest_atom_to_that_site_now_A": 2.09, "Cu_to_that_A": 4.27, "over_the_lowest_form_eV": {"r²SCAN": 0.0}}, {"form": "B", "Cu": {"height_A": 0.63, "neighbours_A": {"Ru": [2.36, 2.45, 2.55, 2.55, 2.56, 2.61, 2.66, 2.67, 2.78, 2.93, 2.94]}, "next_atom_beyond_those_A": 3.46, "Voronoi_volume_A3": 13.2, "from_the_nearest_Ru_site_A": 0.05, "Bader_charge_e": 0.04}, "emptiest_Ru_site_before_it_was_emptied": {"height_A": 1.77, "neighbours_A": {"Ru": [2.38, 2.56, 2.58, 2.58, 2.59, 2.6, 2.66, 2.66, 2.75, 2.75, 2.88]}, "next_atom_beyond_those_A": 3.57, "Voronoi_volume_A3": 13.3}, "nearest_atom_to_that_site_now_A": 2.11, "Cu_to_that_A": 4.89, "over_the_lowest_form_eV": {"r²SCAN": 0.49}}, {"form": "C", "Cu": {"height_A": 1.47, "neighbours_A": {"Ru": [2.57, 2.61, 2.61, 2.72, 2.72, 2.73, 2.75, 2.75, 2.76, 2.82]}, "next_atom_beyond_those_A": 3.29, "Voronoi_volume_A3": 16.0, "from_the_nearest_Ru_site_A": 0.32, "Bader_charge_e": 0.08}, "emptiest_Ru_site_before_it_was_emptied": {"height_A": 0.61, "neighbours_A": {"Ru": [2.38, 2.41, 2.55, 2.62, 2.62, 2.65, 2.65, 2.69, 2.91, 3.07, 3.07]}, "next_atom_beyond_those_A": 3.51, "Voronoi_volume_A3": 14.0}, "nearest_atom_to_that_site_now_A": 2.07, "Cu_to_that_A": 2.07, "over_the_lowest_form_eV": {"r²SCAN": 0.8}}, {"form": "D", "Cu": {"height_A": 2.25, "neighbours_A": {"Ru": [2.57, 2.63, 2.63, 2.65, 2.69, 2.69, 2.76, 2.77, 2.77, 2.78, 2.82, 3.19]}, "next_atom_beyond_those_A": 3.82, "Voronoi_volume_A3": 14.4, "from_the_nearest_Ru_site_A": 0.09, "Bader_charge_e": 0.07}, "emptiest_Ru_site_before_it_was_emptied": {"height_A": 0.61, "neighbours_A": {"Ru": [2.38, 2.41, 2.55, 2.62, 2.62, 2.65, 2.65, 2.69, 2.91, 3.07, 3.07]}, "next_atom_beyond_those_A": 3.51, "Voronoi_volume_A3": 14.0}, "nearest_atom_to_that_site_now_A": 2.1, "Cu_to_that_A": 3.8, "over_the_lowest_form_eV": {"r²SCAN": 1.14}}, {"form": "E", "Cu": {"height_A": 1.07, "neighbours_A": {"Ru": [2.51, 2.61, 2.61, 2.66, 2.68, 2.68, 2.71, 2.81, 2.87, 2.87, 2.93]}, "next_atom_beyond_those_A": 3.78, "Voronoi_volume_A3": 15.2, "from_the_nearest_Ru_site_A": 0.19, "Bader_charge_e": 0.05}, "emptiest_Ru_site_before_it_was_emptied": {"height_A": 2.34, "neighbours_A": {"Ru": [2.6, 2.61, 2.61, 2.65, 2.66, 2.66, 2.69, 2.71, 2.71, 2.73, 2.84]}, "next_atom_beyond_those_A": 3.4, "Voronoi_volume_A3": 14.2}, "nearest_atom_to_that_site_now_A": 2.38, "Cu_to_that_A": 3.41, "over_the_lowest_form_eV": {"r²SCAN": 2.03}}, {"form": "F", "Cu": {"height_A": 2.26, "neighbours_A": {"Ru": [2.56, 2.61, 2.61, 2.69, 2.69, 2.69, 2.76, 2.76, 2.82, 2.92]}, "next_atom_beyond_those_A": 3.39, "Voronoi_volume_A3": 16.0, "from_the_nearest_Ru_site_A": 0.08, "Bader_charge_e": 0.07}, "emptiest_Ru_site_before_it_was_emptied": {"height_A": 0.59, "neighbours_A": {"Ru": [2.64, 2.64, 2.64, 2.64, 2.65, 2.66, 2.66, 2.7, 2.71, 2.76, 2.88, 2.91]}, "next_atom_beyond_those_A": 3.68, "Voronoi_volume_A3": 14.0}, "nearest_atom_to_that_site_now_A": 2.57, "Cu_to_that_A": 2.57, "over_the_lowest_form_eV": {"r²SCAN": 2.09}}], "main_hops": [{"hop": 1, "between_forms": ["B", "C"], "atoms_that_move_A": [["Ru", 2.58], ["Ru", 2.57], ["Cu", 2.1]], "Cu_at_the_top": {"height_A": 0.23, "neighbours_A": {"Ru": [2.57, 2.59, 2.62, 2.72, 2.73, 2.73, 2.76, 2.77, 2.79, 2.86, 2.98, 3.31]}, "next_atom_beyond_those_A": 3.69, "Voronoi_volume_A3": 15.3, "Bader_charge_e": 0.09}, "top_over_its_two_ends_eV": {"r²SCAN": [1.44, 1.12]}, "top_over_the_lowest_form_eV": {"r²SCAN": 1.92}}, {"hop": 2, "between_forms": ["E", "D"], "atoms_that_move_A": [["Cu", 3.32], ["Ru", 2.22]], "Cu_at_the_top": {"height_A": 0.84, "neighbours_A": {"Ru": [2.42, 2.5, 2.54, 2.55, 2.68, 2.84, 2.84, 3.07, 3.07]}, "next_atom_beyond_those_A": 3.56, "Voronoi_volume_A3": 17.1, "Bader_charge_e": 0.07}, "top_over_its_two_ends_eV": {"r²SCAN": [0.46, 1.36]}, "top_over_the_lowest_form_eV": {"r²SCAN": 2.49}}, {"hop": 3, "between_forms": ["one that isn't listed", "one that isn't listed"], "atoms_that_move_A": [["Ru", 2.61], ["Ru", 2.21]], "Ru_at_the_top": {"height_A": 1.72, "neighbours_A": {"Ru": [2.42, 2.45, 2.45, 2.65, 2.86, 2.86, 2.87, 2.87], "Cu": [2.6]}, "next_atom_beyond_those_A": 3.51, "Voronoi_volume_A3": 15.6, "Bader_charge_e": -0.01}, "top_over_the_lowest_form_eV": {"r²SCAN": 2.51}}, {"hop": 4, "between_forms": ["one that isn't listed", "one that isn't listed"], "atoms_that_move_A": [["Cu", 2.53]], "Cu_at_the_top": {"height_A": 1.95, "neighbours_A": {"Ru": [2.4, 2.44, 2.47, 2.51, 2.58]}, "next_atom_beyond_those_A": 2.98, "Voronoi_volume_A3": 16.8, "Bader_charge_e": 0.11}, "top_over_the_lowest_form_eV": {"r²SCAN": 2.51}}, {"hop": 5, "between_forms": ["F", "D"], "atoms_that_move_A": [["Ru", 2.8], ["Ru", 2.29]], "Ru_at_the_top": {"height_A": 0.3, "neighbours_A": {"Ru": [2.46, 2.46, 2.61, 2.66, 2.77, 2.78, 2.96, 2.98], "Cu": [2.5]}, "next_atom_beyond_those_A": 3.2, "Voronoi_volume_A3": 15.3, "Bader_charge_e": -0.03}, "top_over_its_two_ends_eV": {"r²SCAN": [0.45, 1.4]}, "top_over_the_lowest_form_eV": {"r²SCAN": 2.54}}], "lowest_route_along_[0001]": {"hops_in_a_repeat": 8, "repeat_A": {"[0001]": 4.26, "[4-510]": 0.0}, "highest_hop": 1, "migration_barrier_eV": {"r²SCAN": 1.92, "PBEsol": 2.0, "RPBE": 1.69}}, "lowest_route_along_[4-510]": {"hops_in_a_repeat": 19, "repeat_A": {"[0001]": 0.0, "[4-510]": 7.15}, "highest_hop": 5, "migration_barrier_eV": {"r²SCAN": 2.54, "PBEsol": 2.74, "RPBE": 2.32}}}, {"defect": "Cu as an interstitial, or on a site beside an interstitial Ru atom", "searched": {"PET-MAD": {"starts": 195, "forms": 120, "paths": 1460}, "r²SCAN": {"forms": 17, "paths": 15, "further_tops_looked_at": 36}}, "forms": [{"form": "A", "Cu": {"height_A": 0.66, "neighbours_A": {"Ru": [2.21, 2.32, 2.44, 2.52, 2.52, 2.56, 2.56, 2.61, 2.62]}, "next_atom_beyond_those_A": 3.43, "Voronoi_volume_A3": 12.2, "from_the_nearest_Ru_site_A": 1.67, "Bader_charge_e": -0.05}, "over_the_lowest_form_eV": {"r²SCAN": 0.0}}, {"form": "B", "Cu": {"height_A": 1.82, "neighbours_A": {"Ru": [2.21, 2.33, 2.45, 2.51, 2.52, 2.57, 2.57, 2.59, 2.66]}, "next_atom_beyond_those_A": 3.44, "Voronoi_volume_A3": 12.4, "from_the_nearest_Ru_site_A": 0.85, "Bader_charge_e": -0.04}, "Ru_atom_farthest_off_a_site": {"height_A": 0.38, "neighbours_A": {"Cu": [2.21], "Ru": [2.51, 2.57, 2.57, 2.59, 2.59, 2.65, 2.65, 2.65]}, "next_atom_beyond_those_A": 3.4, "Voronoi_volume_A3": 13.8, "from_the_nearest_Ru_site_A": 1.38}, "Cu_to_that_A": 2.21, "host_atoms_well_off_their_sites": 2, "over_the_lowest_form_eV": {"r²SCAN": 0.02}}, {"form": "C", "Cu": {"height_A": 1.84, "neighbours_A": {"Ru": [2.21, 2.33, 2.44, 2.52, 2.53, 2.59, 2.6, 2.61, 2.7]}, "next_atom_beyond_those_A": 3.4, "Voronoi_volume_A3": 12.5, "from_the_nearest_Ru_site_A": 0.87, "Bader_charge_e": -0.04}, "Ru_atom_farthest_off_a_site": {"height_A": 0.37, "neighbours_A": {"Cu": [2.21], "Ru": [2.51, 2.55, 2.57, 2.59, 2.61, 2.62, 2.64, 2.64]}, "next_atom_beyond_those_A": 3.38, "Voronoi_volume_A3": 13.7, "from_the_nearest_Ru_site_A": 1.37}, "Cu_to_that_A": 2.21, "host_atoms_well_off_their_sites": 1, "over_the_lowest_form_eV": {"r²SCAN": 0.11}}, {"form": "D", "Cu": {"height_A": 2.44, "neighbours_A": {"Ru": [2.51, 2.55, 2.59, 2.63, 2.65, 2.71, 2.73, 2.75, 2.81, 2.85]}, "next_atom_beyond_those_A": 3.3, "Voronoi_volume_A3": 15.2, "from_the_nearest_Ru_site_A": 0.15, "Bader_charge_e": 0.05}, "Ru_atom_farthest_off_a_site": {"height_A": 0.46, "neighbours_A": {"Ru": [2.15, 2.48, 2.55, 2.57, 2.58, 2.59, 2.64, 2.66, 2.7]}, "next_atom_beyond_those_A": 3.44, "Voronoi_volume_A3": 13.5, "from_the_nearest_Ru_site_A": 1.46}, "Cu_to_that_A": 3.81, "host_atoms_well_off_their_sites": 2, "over_the_lowest_form_eV": {"r²SCAN": 0.82}}, {"form": "E", "Cu": {"height_A": 2.06, "neighbours_A": {"Ru": [2.54, 2.54, 2.59, 2.59, 2.61, 2.61, 2.65, 2.66, 2.66, 2.66, 2.81, 2.89]}, "next_atom_beyond_those_A": 3.62, "Voronoi_volume_A3": 13.1, "from_the_nearest_Ru_site_A": 0.13, "Bader_charge_e": 0.06}, "Ru_atom_farthest_off_a_site": {"height_A": 0.53, "neighbours_A": {"Ru": [2.14, 2.44, 2.56, 2.57, 2.6, 2.61, 2.61, 2.64], "Cu": [2.54]}, "next_atom_beyond_those_A": 3.43, "Voronoi_volume_A3": 12.9, "from_the_nearest_Ru_site_A": 1.55}, "Cu_to_that_A": 2.54, "host_atoms_well_off_their_sites": 1, "over_the_lowest_form_eV": {"r²SCAN": 0.85}}, {"form": "F", "Cu": {"height_A": 0.96, "neighbours_A": {"Ru": [2.57, 2.61, 2.66, 2.66, 2.7, 2.7, 2.7, 2.7, 2.75, 2.75, 2.78, 3.13]}, "next_atom_beyond_those_A": 3.58, "Voronoi_volume_A3": 14.3, "from_the_nearest_Ru_site_A": 0.18, "Bader_charge_e": 0.07}, "Ru_atom_farthest_off_a_site": {"height_A": 0.5, "neighbours_A": {"Ru": [2.14, 2.46, 2.55, 2.56, 2.58, 2.63, 2.64, 2.69], "Cu": [2.57]}, "next_atom_beyond_those_A": 3.46, "Voronoi_volume_A3": 13.2, "from_the_nearest_Ru_site_A": 1.5}, "Cu_to_that_A": 2.57, "host_atoms_well_off_their_sites": 1, "over_the_lowest_form_eV": {"r²SCAN": 0.92}}, {"form": "G", "Cu": {"height_A": 2.74, "neighbours_A": {"Ru": [2.33, 2.36, 2.36, 2.45, 2.5, 2.5, 2.67, 2.67, 2.71, 2.92]}, "next_atom_beyond_those_A": 3.37, "Voronoi_volume_A3": 12.3, "from_the_nearest_Ru_site_A": 0.54, "Bader_charge_e": -0.02}, "Ru_atom_farthest_off_a_site": {"height_A": 1.74, "neighbours_A": {"Ru": [2.32, 2.37, 2.46, 2.57, 2.65, 2.79, 2.9, 2.95], "Cu": [2.36]}, "next_atom_beyond_those_A": 3.26, "Voronoi_volume_A3": 14.3, "from_the_nearest_Ru_site_A": 1.29}, "Cu_to_that_A": 2.36, "host_atoms_well_off_their_sites": 4, "over_the_lowest_form_eV": {"r²SCAN": 1.06}}], "main_hops": [{"hop": 1, "between_forms": ["C", "D"], "atoms_that_move_A": [["Cu", 2.41], ["Ru", 2.36], ["Ru", 1.45]], "Cu_at_the_top": {"height_A": 1.85, "neighbours_A": {"Ru": [2.37, 2.37, 2.38, 2.41, 2.45]}, "next_atom_beyond_those_A": 2.96, "Voronoi_volume_A3": 14.9, "Bader_charge_e": 0.05}, "top_over_its_two_ends_eV": {"r²SCAN": [1.2, 0.49]}, "top_over_the_lowest_form_eV": {"r²SCAN": 1.31}}, {"hop": 2, "between_forms": ["D", "G"], "atoms_that_move_A": [["Ru", 1.63], ["Ru", 0.92]], "Ru_at_the_top": {"height_A": 1.83, "neighbours_A": {"Ru": [2.4, 2.42, 2.5, 2.53, 2.57, 2.62], "Cu": [2.45]}, "next_atom_beyond_those_A": 2.97, "Voronoi_volume_A3": 14.2, "Bader_charge_e": 0.0}, "top_over_its_two_ends_eV": {"r²SCAN": [0.52, 0.28]}, "top_over_the_lowest_form_eV": {"r²SCAN": 1.34}}, {"hop": 3, "between_forms": ["one that isn't listed", "F"], "atoms_that_move_A": [["Ru", 2.55], ["Cu", 2.51], ["Ru", 2.35]], "Cu_at_the_top": {"height_A": 1.37, "neighbours_A": {"Ru": [2.29, 2.32, 2.4, 2.46, 2.54, 2.73, 2.84, 2.98]}, "next_atom_beyond_those_A": 3.42, "Voronoi_volume_A3": 14.8, "Bader_charge_e": 0.05}, "top_over_the_lowest_form_eV": {"r²SCAN": 3.5}}, {"hop": 4, "between_forms": ["E", "F"], "atoms_that_move_A": [["Cu", 2.72], ["Ru", 2.48], ["Ru", 2.43]], "Cu_at_the_top": {"height_A": 1.41, "neighbours_A": {"Ru": [2.33, 2.38, 2.39, 2.42, 2.45, 2.45]}, "next_atom_beyond_those_A": 3.01, "Voronoi_volume_A3": 13.5, "Bader_charge_e": 0.03}, "top_over_its_two_ends_eV": {"r²SCAN": [2.67, 2.61]}, "top_over_the_lowest_form_eV": {"r²SCAN": 3.52}}], "lowest_route_along_[0001]": {"hops_in_a_repeat": 4, "repeat_A": {"[0001]": 4.26, "[4-510]": 0.0}, "highest_hop": 2, "migration_barrier_eV": {"r²SCAN": 1.34, "PBEsol": 1.46, "RPBE": 1.2}}, "lowest_route_along_[4-510]": {"hops_in_a_repeat": 5, "repeat_A": {"[0001]": 0.0, "[4-510]": 7.15}, "highest_hop": 4, "migration_barrier_eV": {"r²SCAN": 3.52, "PBEsol": 3.83, "RPBE": 3.26}}}], "result": {"in the perfect crystal": {"carried_in_r²SCAN_by": "Cu in place of Ru, with one Ru vacancy", "activation_energy_eV": {"r²SCAN": 4.74, "PBEsol": 5.02, "RPBE": 4.43}}, "along [0001]": {"carried_in_r²SCAN_by": "Cu as an interstitial, or on a site beside an interstitial Ru atom", "activation_energy_eV": {"r²SCAN": 2.21, "PBEsol": 2.41, "RPBE": 2.09}}, "along [4-510]": {"carried_in_r²SCAN_by": "Cu in place of Ru, with one Ru vacancy", "activation_energy_eV": {"r²SCAN": 3.27, "PBEsol": 3.59, "RPBE": 3.05}}, "easiest_top_over_the_lowest_state_in_the_perfect_crystal_eV": {"r²SCAN": 1.53, "PBEsol": 1.66, "RPBE": 1.47}, "easiest_direction_less_the_perfect_crystal_eV": {"r²SCAN": -2.53, "PBEsol": -2.6, "RPBE": -2.35}, "with_the_segregation_energy_counted": {"about": "That difference plus the segregation energy is the change in the activation energy of the flux of Cu, while it's dilute and in equilibrium with the perfect crystal. A strongly bound one soon fills its sites, and then gains less.", "easiest_direction_less_the_perfect_crystal_eV": {"r²SCAN": -3.21, "PBEsol": -3.36, "RPBE": -2.96}, "agreement": "The methods agree on the sign. In r²SCAN, PBEsol and RPBE that flux has a lower activation energy along the boundary. They span 0.40 eV, or 12% of the largest."}, "log10_rates": {"about": "The common logarithm of (kT/h) exp(−E/kT), per second, with that activation energy as E. The prefactor is assumed, and entropies and correlation are left out, so it may be off by a few powers of ten.", "at_100_C": {"easiest direction": {"r²SCAN": -17.0, "PBEsol": -19.7, "RPBE": -15.3, "spread": 4.4}, "perfect crystal": {"r²SCAN": -51.1, "PBEsol": -54.9, "RPBE": -46.9, "spread": 8.0}}, "at_400_C": {"easiest direction": {"r²SCAN": -3.4, "PBEsol": -4.9, "RPBE": -2.5, "spread": 2.4}, "perfect crystal": {"r²SCAN": -22.3, "PBEsol": -24.4, "RPBE": -20.0, "spread": 4.4}}}}, "structures": {"of": "Cu as an interstitial, or on a site beside an interstitial Ru atom, at the boundary, relaxed in r²SCAN", "cell_A": [[4.2623, 7.1544, 0.0], [-4.2623, 7.1544, 0.0], [0.0, 0.0, 24.4834]], "boundary_at_z_A": 12.24, "symbols": "Ru Ru Ru Ru Ru Ru Ru Ru Ru Ru Ru Ru Ru Ru Ru Ru Ru Ru Ru Ru Ru Ru Ru Ru Ru Ru Ru Ru Ru Ru Ru Ru Ru Ru Ru Ru Ru Ru Ru Ru Ru Ru Ru Ru Ru Ru Ru Ru Ru Ru Ru Ru Ru Ru Ru Ru Ru Ru Ru Ru Ru Ru Ru Ru Ru Ru Ru Ru Ru Ru Ru Ru Ru Ru Ru Ru Ru Ru Ru Ru Ru Ru Ru Ru Ru Ru Ru Ru Ru Ru Ru Ru Ru Ru Ru Ru Ru Ru Ru Ru Ru Ru Ru Ru Ru Ru Ru Ru Cu", "lowest_form_A": [[1.07, 2.71, 0.56], [3.2, 4.31, 0.59], [1.07, 0.13, 0.99], [3.2, 1.68, 1.77], [1.07, 2.33, 22.51], [3.2, 6.45, 23.43], [1.07, 4.99, 23.68], [3.2, 1.66, 23.88], [1.07, 9.87, 0.56], [3.2, 11.46, 0.59], [1.07, 7.28, 0.99], [3.2, 8.84, 1.77], [1.07, 9.48, 22.51], [3.2, 13.6, 23.43], [1.07, 12.14, 23.68], [3.2, 8.81, 23.88], [1.07, 4.82, 2.05], [3.2, 6.3, 2.32], [1.06, 2.23, 3.11], [3.2, 3.79, 3.28], [1.07, 6.84, 3.81], [3.2, 1.21, 4.25], [1.06, 4.29, 4.75], [3.2, 5.83, 5.0], [1.06, 1.72, 5.69], [3.2, 3.26, 5.94], [1.06, 6.34, 6.48], [3.2, 0.72, 6.83], [1.07, 3.78, 7.41], [3.2, 5.32, 7.64], [1.05, 1.23, 8.33], [3.2, 2.74, 8.63], [1.07, 5.82, 9.07], [3.2, 0.23, 9.34], [1.06, 3.25, 10.11], [3.2, 4.78, 10.23], [3.2, 2.21, 11.34], [1.14, 5.46, 11.62], [3.2, 4.41, 12.82], [1.07, 2.82, 12.83], [3.2, 7.0, 13.29], [1.09, 5.44, 14.04], [3.2, 2.33, 14.37], [1.03, 0.85, 14.69], [3.2, 4.92, 15.4], [1.06, 3.38, 15.58], [3.2, 0.33, 16.25], [1.07, 5.95, 16.56], [3.2, 2.86, 17.06], [1.06, 1.33, 17.34], [3.2, 5.43, 18.02], [1.06, 3.9, 18.26], [3.2, 0.82, 18.83], [1.07, 6.45, 19.2], [3.2, 3.37, 19.72], [1.06, 1.84, 19.95], [3.2, 5.92, 20.66], [1.06, 4.39, 20.94], [3.2, 1.32, 21.37], [1.07, 6.96, 21.82], [3.2, 3.9, 22.41], [1.07, 11.97, 2.05], [3.2, 13.45, 2.32], [1.07, 9.39, 3.11], [3.2, 10.94, 3.28], [1.07, 14.0, 3.81], [3.2, 8.36, 4.26], [1.07, 11.45, 4.75], [3.2, 12.98, 5.0], [1.07, 8.88, 5.69], [3.2, 10.41, 5.95], [1.07, 13.49, 6.48], [3.2, 7.86, 6.87], [1.06, 10.93, 7.41], [3.2, 12.47, 7.64], [1.08, 8.38, 8.33], [3.2, 9.9, 8.62], [1.06, 12.98, 9.07], [3.2, 7.34, 9.48], [1.07, 10.41, 10.11], [3.2, 11.9, 10.22], [1.14, 7.87, 11.08], [3.2, 9.38, 11.38], [0.99, 12.61, 11.62], [3.2, 11.61, 12.82], [1.06, 9.98, 12.83], [3.2, 14.13, 13.78], [1.04, 12.6, 14.04], [3.2, 9.51, 14.34], [1.1, 8.01, 14.69], [3.2, 12.08, 15.4], [1.07, 10.53, 15.58], [3.2, 7.46, 16.14], [1.06, 13.1, 16.56], [3.2, 10.01, 17.06], [1.08, 8.48, 17.34], [3.2, 12.59, 18.02], [1.07, 11.05, 18.26], [3.2, 7.97, 18.8], [1.07, 13.6, 19.2], [3.2, 10.53, 19.72], [1.07, 9.0, 19.95], [3.2, 13.07, 20.67], [1.07, 11.54, 20.94], [3.2, 8.47, 21.37], [1.06, 14.11, 21.82], [3.2, 11.05, 22.42], [0.98, 0.71, 11.08], [3.2, -0.39, 11.58]], "top_of_the_easiest_route_A": [[1.07, 2.71, 0.56], [3.2, 4.31, 0.59], [1.07, 0.13, 0.99], [3.2, 1.68, 1.77], [1.07, 2.33, 22.51], [3.2, 6.45, 23.43], [1.07, 4.99, 23.68], [3.2, 1.66, 23.88], [1.07, 9.87, 0.56], [3.2, 11.46, 0.59], [1.07, 7.28, 0.99], [3.2, 8.84, 1.77], [1.07, 9.48, 22.51], [3.2, 13.6, 23.43], [1.07, 12.14, 23.68], [3.2, 8.81, 23.88], [1.06, 4.82, 2.05], [3.2, 6.31, 2.32], [1.06, 2.25, 3.11], [3.2, 3.8, 3.28], [1.06, 6.86, 3.8], [3.19, 1.23, 4.26], [1.06, 4.32, 4.74], [3.19, 5.86, 5.0], [1.06, 1.77, 5.69], [3.19, 3.3, 5.95], [1.06, 6.38, 6.48], [3.19, 0.74, 6.85], [1.06, 3.83, 7.4], [3.19, 5.36, 7.66], [1.07, 1.26, 8.32], [3.2, 2.79, 8.6], [1.05, 5.9, 9.1], [3.19, 0.25, 9.5], [1.07, 3.3, 10.07], [3.2, 4.87, 10.26], [1.08, 0.79, 10.97], [3.18, 2.3, 11.33], [1.03, 5.34, 11.6], [3.17, 4.42, 12.85], [1.07, 2.84, 12.81], [3.0, 6.91, 11.88], [1.07, 5.53, 14.02], [3.3, 2.31, 14.31], [3.18, 4.8, 15.41], [1.1, 3.36, 15.61], [3.21, 0.22, 16.13], [1.08, 5.9, 16.59], [3.21, 2.81, 17.05], [1.08, 1.3, 17.37], [3.21, 5.4, 18.04], [1.08, 3.86, 18.26], [3.21, 0.77, 18.78], [1.07, 6.42, 19.2], [3.21, 3.34, 19.72], [1.07, 1.8, 19.94], [3.2, 5.9, 20.67], [1.07, 4.37, 20.94], [3.2, 1.3, 21.37], [1.07, 6.95, 21.82], [3.2, 3.89, 22.42], [1.06, 11.98, 2.05], [3.2, 13.46, 2.32], [1.06, 9.41, 3.11], [3.19, 10.96, 3.28], [1.06, 14.02, 3.81], [3.2, 8.39, 4.26], [1.06, 11.48, 4.75], [3.19, 13.01, 5.01], [1.06, 8.93, 5.69], [3.19, 10.45, 5.94], [1.06, 13.53, 6.49], [3.19, 7.91, 6.83], [1.06, 10.98, 7.4], [3.19, 12.52, 7.66], [1.05, 8.42, 8.31], [3.19, 9.95, 8.6], [1.06, 13.05, 9.13], [3.2, 7.43, 9.4], [1.05, 10.49, 10.1], [3.18, 12.01, 10.26], [1.01, 8.01, 10.93], [3.21, 9.44, 11.3], [1.08, 12.54, 11.7], [3.25, 11.55, 12.84], [1.09, 9.98, 12.8], [3.24, 14.07, 12.25], [1.65, 13.06, 14.07], [3.19, 9.41, 14.34], [1.06, 7.91, 14.57], [3.28, 11.97, 15.49], [1.09, 10.5, 15.54], [3.14, 7.47, 16.27], [1.07, 13.03, 16.58], [3.2, 9.95, 17.06], [1.05, 8.48, 17.31], [3.21, 12.56, 18.04], [1.07, 11.03, 18.24], [3.19, 7.94, 18.84], [1.07, 13.57, 19.2], [3.2, 10.5, 19.72], [1.06, 8.96, 19.94], [3.2, 13.05, 20.67], [1.07, 11.53, 20.94], [3.2, 8.46, 21.38], [1.07, 14.1, 21.82], [3.2, 11.04, 22.42], [-0.57, -0.35, 14.01], [1.2, 1.06, 14.76]]}, "notes_on_the_results": {"doubts": ["For Cu in place of Ru, with one Ru vacancy, at the boundary: its highest hop along [0001] moves 3 atoms at once, by 7.2 Å in all, in a cell only 8.3 Å wide, so its barrier may depend on that width.", "For Cu as an interstitial, or on a site beside an interstitial Ru atom, at the boundary: in this narrow cell it can travel through its periodic image, by a closed row of displaced atoms or by leaving a part of itself behind, which is no lone defect's route. Such forms, and the hops whose proposed paths do so, were set aside. ", "For Cu as an interstitial, or on a site beside an interstitial Ru atom, at the boundary: its highest hop along [4-510] moves 3 atoms at once, by 7.6 Å in all, in a cell only 8.3 Å wide, so its barrier may depend on that width."]}, "run_times": ["search for forms and paths on the learned potential PET-MAD, 32 runs (95 to 109 atoms): 2 to 3,589 s each on 8 vCPUs (AMD EPYC, Intel Xeon).", "search for forms and paths on the learned potential PET-MAD, 3 runs (107 to 109 atoms): 1,183 to 3,082 s each on 16 vCPUs (AMD EPYC, Intel Xeon).", "r²SCAN relaxations of forms, paths and saddles in the DFT code, 100 runs (95 to 109 atoms): 133 to 10,638 s each on 8 vCPUs (AMD EPYC, AMD EPYC 9755, Intel Xeon).", "r²SCAN single point, with a search for lower electronic states, in the DFT code, 24 runs (107 to 109 atoms): 37 to 52 s each on one H100.", "PBEsol stresses of the perfect crystal, for its lattice, in the DFT code (2 atoms): 13 s on 16 vCPUs (AMD EPYC).", "PBEsol single point, with a search for lower electronic states, in the DFT code, 17 runs (95 to 109 atoms): 238 to 3,265 s each on 8 vCPUs (AMD EPYC, AMD EPYC 9755, Intel Xeon).", "RPBE stresses of the perfect crystal, for its lattice, in the DFT code (2 atoms): 13 s on 16 vCPUs (AMD EPYC).", "RPBE single point, with a search for lower electronic states, in the DFT code, 17 runs (95 to 109 atoms): 251 to 810 s each on 8 vCPUs (AMD EPYC, AMD EPYC 9755, Intel Xeon).", "r²SCAN single point, with a search for lower electronic states, in the DFT code (108 atoms): 37 s on one H200.", "r²SCAN single point, with a search for lower electronic states, in the DFT code, 6 runs (95 to 96 atoms): 554 to 676 s each on 8 vCPUs (AMD EPYC)."]}